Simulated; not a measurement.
{"property": "formation energy and charge levels of a defect in a 2D semiconductor or insulator", "host": "monolayer GeS (puckered)", "formula": "GeS", "defect": "Pb on a site of Ge", "symbol": "Pb_Ge", "series": ["Atoms on a site of Ge, in monolayer GeS, with what is put in changing", "Monolayers with Pb on the site of a cation, with the host changing"], "method": "Plane-wave PAW DFT in our DFT code, on a free-standing monolayer that repeats only in its plane, with no symmetry and no vibrations. r²SCAN+rVV10 made 77 rough relaxations in a cell of 48 sites at one k-point, from different sites, remade bonds, random moves and net spins, and from the lowest neutral shapes among 120 relaxations in a learned potential. The search had no starts from the learned potential PET-MAD. In 3,051 other cases its starts gave a neutral form over 0.1 eV (4% of a typical gap) below the other first starts' in 1.0%, and such a form of another defect in 2.4%. That test covered only neutral states. r²SCAN+rVV10 relaxed the lowest few at each charge in the main cell of 100 sites at Γ, and HSE06, which has no dispersion here, relaxed the lowest few of those, and each charge's shape at the next. r²SCAN+rVV10 also tried HSE06's lowest. rev-vdW-DF2 relaxed only r²SCAN+rVV10's lowest, or failing that HSE06's. Each of these three functionals has its own lattice, which is held. Forces were brought under 0.025 eV/Å. The charges from −2 to +2 were tried. The screened hybrid is a single point on HSE06's structure. It is r²SCAN with a share of exact exchange that follows the sheet's calculated screening, from 12% at short range to 100% at long range. Spin–orbit coupling is only in the values that name it, which are single points with any moment along the normal. Each listed charge's lowest state in the main cell was tested by our DFT code's search for lower electronic states. A charged cell is corrected to a lone defect by our own form of the dielectric-slab correction (after Komsa and others, Phys. Rev. X 4, 031044), with r²SCAN+rVV10's static polarisabilities and the far atoms' potentials.", "lab_check_and_known_error": "This kind missed its lab check for levels, sites and ionisation energies, and passed it for the type of doping. The levels were measured by tunnelling in Mo and W dichalcogenides on substrates, while these sheets are free, and are themselves uncertain by 0.1 to 0.35 eV. With spin–orbit shifts added, HSE06's one-electron levels missed 21 measured depths by 0.30 eV on average (14% of the gap, against a mark of 10%), mostly by being shallower, and ordered 87% of clearly different pairs rightly. Its charge transition levels missed 12 by 0.29 eV (15%), the screened hybrid's by 0.27 (14%), and both ordered only 55% rightly. HSE06 had the measured type of doping in 24 of 26 cases, and the site, shape or spin in 10 of 14, some of them measured on thicker crystals, and two hosts' ionisation energies missed by 3% on average. Before doubtful measurements were set aside those were 25 of 29, 10 of 15 and, for three hosts, 6%. No formation energy was checked against a measurement. In r²SCAN+rVV10, and mostly in Mo and W dichalcogenides, a cell about twice as large moved formation energies and levels by 0.02 eV on average (under 1% of the mean energy or gap), though a shallow carrier's can move by 0.2. In that functional VASP repeated 49 formation energies to 0.02 eV on average (0.7% of their mean size), and 99 levels to under 0.01 eV (0.3% of the gap). In 59 cases from across this kind, a search with three times the starts found an HSE06 state that was over 0.1 eV lower (4% of a typical gap) at 10 of 195 charges, by up to 0.85 eV, though at none in a Mo or W dichalcogenide.", "definitions": "A defect counts as named while its guests stay near their sites and no other atom leaves its own by most of a bond. Other defects of the same atoms, such as swaps, weren't searched in full. Charge transition levels are thermodynamic, between the lowest shapes and spins found at each charge, and include the weakly screened energy of charging a sheet in vacuum. Of the band gaps, only the screened hybrid's and G₀W₀'s have that energy too, so a level just beyond another method's edge (a negative depth) can be inside a free sheet's gap. The screened hybrid's depths can be a few tenths of an eV too large, as its gap is mostly wider than G₀W₀'s and lacks spin–orbit coupling. A substrate or a dielectric would narrow the gap, and make donors and acceptors shallower. A carrier spreads over the cell if its mean weight on the outer half of the atoms is over 60% of that on all. A charge that is only such a carrier isn't counted, and a method that doesn't hold a charge has no value for its levels. A defect that is positive at mid-gap acts as a donor, and one that is negative as an acceptor, while a neutral one may still be a deep trap. There two charges are given where a level lies within 0.1 eV, and a neutral defect's spread carrier counts as given up. The screening length is 2π times the in-plane polarisability. One-electron levels are Kohn–Sham eigenvalues above that method's valence band, aligned by the far atoms with no charge correction. They're among the ten bands on either side of the last filled one, less those that spread over the cell. Without spin or spin–orbit coupling each holds two electrons. HSE06's solid reservoirs have r²SCAN+rVV10's cells, which are scaled to its own minimum unless they hold layers, chains or molecules. In a limit that is rich in one of the host's elements, the monolayer sets the other's, and no further compound is considered. A method in which the monolayer is unstable against its elements has no such limits. Heights count from the bent sheet, and nearest atoms are in Å from the defect's middle, with z along the normal. Moments are Hirshfeld's. A small v is a vacancy.", "notes": ["Pb_Ge(-2) fits the model of its charge poorly, so its correction is less sure.", "In r²SCAN+rVV10 the level to the charge +2 lies well inside the valence band, and isn't listed.", "At the charge +1, r²SCAN+rVV10 didn't hold a further hole at the defect.", "In the screened hybrid the charge -1 is stable over less than 0.15 eV, which is within the method's error."], "host_values": {"lattice_constants_Å": {"HSE06": [3.543, 4.653], "r²SCAN+rVV10": [3.533, 4.606], "rev-vdW-DF2": [3.67, 4.376]}, "bonds_in_HSE06_Å": {"Ge–S": [2.4, 2.41]}, "band_gap_eV": {"HSE06": 2.46, "screened hybrid": 3.46, "r²SCAN+rVV10": 1.98, "rev-vdW-DF2": 1.65, "r²SCAN+rVV10 with spin–orbit coupling": 1.96, "G₀W₀ from r²SCAN, on HSE06's structure": 3.44}, "valence_band_from_the_vacuum_eV": {"HSE06": -5.59, "screened hybrid": -6.14, "r²SCAN+rVV10": -5.34, "rev-vdW-DF2": -5.16, "r²SCAN+rVV10 with spin–orbit coupling": -5.34}, "static_screening_length_in_r²SCAN+rVV10_Å": 34.8, "carriers_trapped_by_the_perfect_sheet": {"about": "In the same cells and methods, the sheet with no defect was searched for a pair of holes or of electrons that traps itself, from joined atoms and broken bonds, and in HSE06 for a single carrier, from a few distortions. A positive depth means that they are lower trapped than in the band, and a negative one that the state is metastable. No barrier to trapping was calculated, and none of this was checked against a measurement.", "states": [{"carriers": "an electron", "structure_in_HSE06": "No bond is made or broken. The sheet bends by 0.1 Å across the cell. The largest moment is 0.28 μB, on Ge.", "transition": "(0/-1)", "below_the_conduction_band_eV": {"HSE06": -0.33, "screened hybrid": 0.19}}, {"carriers": "two electrons", "structure_in_HSE06": "One S lies 0.87 Å outwards and 0.64 Å sideways from a site of S, with 2 Ge at 2.31 Å. From it, that site's other neighbours are 1 Ge at 3.06 Å. Of the host's atoms, these have drawn apart: Ge–S from 2.41 to 3.12 Å and Ge–S from 2.41 to 3.13 Å. The sheet bends by 0.4 Å across the cell.", "transition": "(0/-2)", "below_the_conduction_band_eV": {"HSE06": -0.29, "screened hybrid": 0.2, "r²SCAN+rVV10": -0.5}}, {"carriers": "a hole", "structure_in_HSE06": "No bond is made or broken. The sheet bends by 0.2 Å across the cell. The largest moment is 0.40 μB, on Ge.", "transition": "(+1/0)", "above_the_valence_band_eV": {"HSE06": -0.45, "screened hybrid": 0.01}}, {"carriers": "two holes", "structure_in_HSE06": "One S lies 0.40 Å outwards and 1.13 Å sideways from a site of S, with 3 Ge at 2.27, 2.50 and 2.58 Å. From it, that site's other neighbours are 1 Ge at 4.03 Å. The sheet bends by 0.5 Å across the cell.", "transition": "(+2/0)", "above_the_valence_band_eV": {"HSE06": -0.61, "screened hybrid": -0.24, "r²SCAN+rVV10": -0.97}}]}, "formation_energy_eV_per_formula_unit": {"HSE06": -0.44, "r²SCAN+rVV10": -0.32, "rev-vdW-DF2": -0.46}}, "formation_energy_when_neutral_eV": {"from fcc Pb and diamond-structure Ge": {"HSE06": -0.52, "r²SCAN+rVV10": -0.59, "rev-vdW-DF2": -0.36}, "on the two limits": "They are lower bounds, since a guest's own compounds with the host's elements may form first, which can raise them by several eV.", "Ge-rich, with Pb from fcc Pb": {"HSE06": -0.52, "r²SCAN+rVV10": -0.59, "rev-vdW-DF2": -0.36}, "S-rich, with Pb from fcc Pb": {"HSE06": -0.96, "r²SCAN+rVV10": -0.91, "rev-vdW-DF2": -0.82}}, "charge_with_the_Fermi_level_at_mid_gap": {"HSE06": "0", "screened hybrid": "0", "r²SCAN+rVV10": "0", "rev-vdW-DF2": "0"}, "charges_stable_within_the_gap": {"HSE06": [0], "screened hybrid": [0, -1]}, "charge_transition_levels": [{"transition": "(0/-1)", "from_the_vacuum_eV": {"HSE06": -2.94, "screened hybrid": -2.94}, "above_the_valence_band_eV": {"HSE06": 2.65, "screened hybrid": 3.2}, "below_the_conduction_band_eV": {"HSE06": -0.19, "screened hybrid": 0.26}, "notes_on_the_results": {"caution": ["In HSE06 and the screened hybrid the perfect sheet's own level for trapped electrons is deeper than this one or within 0.2 eV of it, so in this step the defect holds them little better, if at all."]}}, {"transition": "(-1/-2)", "from_the_vacuum_eV": {"HSE06": -2.66, "screened hybrid": -2.68}, "above_the_valence_band_eV": {"HSE06": 2.93, "screened hybrid": 3.47}, "below_the_conduction_band_eV": {"HSE06": -0.48, "screened hybrid": -0.01}, "notes_on_the_results": {"caution": ["In HSE06 and the screened hybrid the perfect sheet's own level for trapped electrons is deeper than this one or within 0.2 eV of it, so in this step the defect holds them little better, if at all."]}}], "agreement_of_the_methods": "HSE06, r²SCAN+rVV10 and rev-vdW-DF2 agree on the sign of the formation energy from the elements, and span 0.23 eV, or 39% of the largest. HSE06, screened hybrid, r²SCAN+rVV10 and rev-vdW-DF2 agree on its charge at mid-gap. From the vacuum, the 2 functionals' (0/-1) levels span 0.00 eV, or 0% of HSE06's gap. From the vacuum, the 2 functionals' (-1/-2) levels span 0.02 eV, or 1% of HSE06's gap.", "states": [{"charge": 0, "method": "HSE06", "net_spin_μB": 0, "structure": "One Pb lies 0.29 Å outwards and 0.19 Å sideways from a site of Ge, with 3 S at 2.69 and 2.71 (×2) Å.", "Bader_charges_e": ["Pb +1.02"], "one_electron_levels_in_the_gap_eV": {"HSE06": [], "r²SCAN+rVV10 with spin–orbit coupling": []}, "nearest_atoms": ["Pb 0.00 0.00 1.64", "S 0.00 0.59 -0.98", "S -1.91 -1.86 1.17", "S 1.91 -1.86 1.16", "S -1.78 2.88 0.99", "S 1.77 2.89 0.98", "Ge -3.64 -0.23 1.35", "Ge 3.63 -0.23 1.35"]}, {"charge": -1, "method": "HSE06", "net_spin_μB": 1, "structure": "One Pb lies 0.31 Å outwards and 0.31 Å sideways from a site of Ge, with 3 S at 2.69, 2.81 and 2.91 Å.", "largest_moments_μB": ["Pb 0.26", "Ge 0.15"], "Bader_charges_e": ["Pb +0.85"], "one_electron_levels_in_the_gap_eV": {"HSE06": ["1.91: up, filled, 43% on Ge, 35% on S, 23% on Pb"]}, "charge_correction_eV": 0.62, "nearest_atoms": ["Pb 0.00 0.00 1.67", "S 0.16 0.56 -0.96", "S 2.00 -2.03 1.07", "S -1.70 -2.17 1.16", "Ge -3.25 -0.37 1.42", "S -1.59 2.88 1.02", "S 1.93 2.85 1.03", "Ge 3.68 -0.41 1.36"]}, {"charge": -2, "method": "HSE06", "net_spin_μB": 0, "structure": "One Pb lies 0.38 Å outwards and 0.44 Å sideways from a site of Ge, with 2 S at 2.69 and 2.89 Å and 1 Ge at 2.90 Å. From it, that site's other neighbours are 1 S at 3.43 Å. Of the host's atoms, these have drawn apart: Ge–S from 2.41 to 3.29 Å. The sheet bends by 0.4 Å across the cell.", "Bader_charges_e": ["Pb +0.62"], "one_electron_levels_in_the_gap_eV": {"HSE06": ["1.34: filled, 48% on Ge, 27% on Pb, 25% on S"], "r²SCAN+rVV10 with spin–orbit coupling": ["1.28 (×2): filled"]}, "charge_correction_eV": 2.46, "nearest_atoms": ["Pb 0.00 0.00 1.90", "S 0.06 0.49 -0.74", "S 1.76 -2.18 1.17", "Ge -2.84 -0.60 1.89", "S -1.92 -2.81 1.47", "S -1.69 2.77 1.22", "S 1.83 2.82 1.16", "Ge 3.46 -0.60 1.49", "Ge -1.81 -2.80 -0.86"]}], "run_times": ["r²SCAN+rVV10 single point in our DFT code (48 atoms): 17 s on 4 vCPUs (AMD EPYC).", "r²SCAN+rVV10 rough relaxations of the search, up to eight in turn, in our DFT code, 19 runs (48 atoms): 26 to 1,317 s each on 4 vCPUs (AMD EPYC 9755).", "relaxations with a learned potential, and not DFT (48 atoms): 2 s on one shared H100.", "r²SCAN+rVV10 single point in our DFT code, 4 runs (100 atoms): 32 to 80 s each on 16 vCPUs (AMD EPYC, AMD EPYC 9755, Intel Xeon).", "r²SCAN+rVV10 relaxation in our DFT code, 11 runs (100 atoms): 84 to 298 s each on 16 vCPUs (AMD EPYC 9755).", "HSE06 single point in our DFT code (100 atoms): 12 s on one H200.", "HSE06 relaxation in our DFT code, 7 runs (100 atoms): 12 to 28 s each on one H100.", "HSE06 search for a lower electronic state in our DFT code, 3 runs (100 atoms): 25 to 34 s each on one H100.", "r²SCAN+rVV10 search for a lower electronic state in our DFT code, 2 runs (100 atoms): 187 to 194 s each on 16 vCPUs (AMD EPYC 9755).", "screened hybrid single point in our DFT code (100 atoms): 23 s on one H200.", "screened hybrid single point with a search for a lower electronic state in our DFT code, 3 runs (100 atoms): 40 to 80 s each on one H100.", "rev-vdW-DF2 single point in our DFT code (100 atoms): 49 s on 16 vCPUs (Intel Xeon).", "rev-vdW-DF2 relaxation with a search for a lower electronic state in our DFT code, 3 runs (100 atoms): 106 to 300 s each on 16 vCPUs (AMD EPYC 9755).", "r²SCAN+rVV10 spin–orbit single point in our DFT code (100 atoms): 9 s on one H200.", "r²SCAN+rVV10 spin–orbit single point with a search for a lower electronic state in our DFT code, 2 runs (100 atoms): 12 to 14 s each on one H100."]}